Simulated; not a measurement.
{"formula": "CaMgNi4", "space_group": "F-43m", "property": "orbital make-up of the electronic states", "method": {"name": "r²SCAN, with Löwdin's projections of the states", "program": "our DFT code", "known_error": "In our tests on 61 crystals, our DFT code and VASP agreed within 0.05 eV on a centre and 1 point on a share nine times in ten, but another choice of orbitals often changes a share by 10 to 60% of itself, and typically moves a centre by 0.1 eV, or by 0.3 for an early metal's d and 0.7 for a metal's p."}, "notes": ["Our DFT code projects the states on free atoms' orbitals, made orthogonal by Löwdin's method, and our own script averages over energy, so counts and shares are approximate.", "A shell's centre is the mean energy of the middle 80% of its filled states, over all its element's atoms, and its marks are the means around their 10% and 90% points. Its count includes its share of the bonds, so a formally empty shell has one too.", "Energies are from the Fermi level, and states are counted down to −12 eV. A shell may have gaps between its marks, so its centre is a mean and needn't be a level. Weight in a distant band can pull a mark far out, and the centre too.", "Densities of states are of both spins, and are converged to about 5%, except beside narrow peaks and in dips. Those at the Fermi level are averaged over about 0.1 eV, so beside a steep edge they take in its tail.", "The rest of the states lies in shells that aren't named, such as most elements' outer s, or in no orbital, as between the atoms. Most metals' empty p shells aren't projected on, so their neighbours' counts and shares take in part of that weight.", "The empty d shell of Ca is projected on for the shares, and not for the counts.", "The d shell of Ca is wide enough to take in part of the neighbours' states, so its weight at the Fermi level can be too high."], "caution": "The crystal's structure or ground state is in some doubt; see the notes after the results.", "structure": {"cell": {"a": 6.946}, "sites": [["Ca", "4a", 0, 0, 0], ["Mg", "4c", 0.25, 0.25, 0.25], ["Ni", "16e", 0.6242, 0.6242, 0.6242]], "relaxed_in": "r²SCAN", "starting_structure": "a calculated one from the Materials Project"}, "values": {"filled_shells": {"Ni 3d": {"electrons_per_atom": 9.0, "centre_eV": -1.78, "lower_mark_eV": -3.2, "upper_mark_eV": -0.6}}, "states_at_the_fermi_level_per_eV_per_atom": 0.71, "mean_states_per_eV_per_atom_in_ranges_from_the_fermi_level": {"−1.5 to 0 eV": 1.8, "−0.3 to 0 eV": 0.84, "0 to 0.3 eV": 0.77, "0 to 1.5 eV": 0.52}, "shares_at_the_fermi_level_percent": {"Ni 3d": 76, "Ca 3d": 7, "the rest": 17}, "states_at_the_fermi_level_per_eV_per_atom_of_its_element": {"Ca 3d": 0.32, "Ni 3d": 0.81}}, "ground_state": {"method": "r²SCAN", "program": "our DFT code", "energy_above_hull_meV_per_atom": 7, "magnetic_order": "ferromagnetic"}, "notes_on_the_results": {"notes": ["Within 1.5 eV of the Fermi level the density of states, per eV and atom and averaged over about 0.1 eV, is highest (3.06) at −1.15 eV. It stays above half of that from −2.83 to −0.53 eV. Within 1.5 eV of the Fermi level it is lowest (0.36) at +0.70 eV.", "The remaining notes are on the crystal's structure and ground state.", "DFT often gives a metal weak moments that the real one lacks, so this one's may not be real."]}, "run_times": {"this_property": ["Our DFT code, r²SCAN single point with density of states, 2 runs (6 atoms, 9×9×9 k-mesh, 16×16×16 k-mesh for the density of states, spin-polarised): 38 s each on 4 vCPUs (AMD EPYC).", "Of these, the runs added for the analysis of the shells used 2.5 vCPU-minutes.", "Of these, the runs added for the analysis of the Fermi level used 2.5 vCPU-minutes."]}}